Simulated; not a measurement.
{"formula": "Na2S·5H2O", "space_group": "Cmcm", "property": "effective masses", "method": {"name": "r²SCAN+rVV10 without spin–orbit coupling or phonons, as the bare bands' conductivity masses, averaged over each edge's carriers at 300 K", "program": "The DFT code and BoltzTraP2 26.3.1", "known_error": "We have no test on bands as narrow as its holes', whose masses depend strongly on the functional, and whose real carriers often hop as small polarons, while in our tests the electrons' masses of 12 semiconductors were 8% off HSE06's."}, "notes": ["The layers lie in the ac plane.", "A carrier's mass is the harmonic mean over directions.", "The distance to the next band is the least at one k-point, among the states within 0.1 eV of the edge.", "The remaining notes are on the crystal's structure and ground state.", "The gap in r²SCAN+rVV10 is typically 20 to 30% too narrow, by our tests."], "caution": "Some of these results are doubtful; see the notes after them.", "values": {"electron_mass_mₑ": 0.43, "electron_masses_by_direction_mₑ": {"along a": 0.39, "along c": 0.42, "along b": 0.49}, "electron_mass_within_layers_mₑ": 0.41, "electron_density_of_states_mass_mₑ": 0.43, "effective_density_of_conduction_states_at_300_K_per_cm3": 7e+18, "conduction_bottom_at": "Γ", "distance_to_the_next_conduction_band_eV": 1.6, "hole_mass_mₑ": 5.5, "hole_masses_by_direction_mₑ": {"along a": 3.1, "along c": 5.3, "along b": 26}, "hole_mass_within_layers_mₑ": 3.9, "hole_density_of_states_mass_mₑ": 10, "effective_density_of_valence_states_at_300_K_per_cm3": 8.4e+20, "valence_top_at": "Γ", "distance_to_the_next_valence_band_eV": 0.0}, "structure": {"cell": {"a": 6.375, "b": 12.357, "c": 8.562}, "sites": [["Na", "4a", 0, 0, 0], ["Na", "4c", 0, 0.4546, 0.25], ["O", "4c", 0, 0.0919, 0.25], ["O", "16h", 0.2404, 0.3774, 0.074], ["H", "8g", 0.1237, 0.1386, 0.25], ["H", "16h", 0.1725, 0.3512, 0.5218], ["H", "16h", 0.1863, 0.1848, 0.6206], ["S", "4c", 0, 0.6867, 0.25]], "relaxed_in": "r²SCAN+rVV10", "starting_structure": "a measured one from the Crystallography Open Database"}, "ground_state": {"method": "r²SCAN+rVV10", "program": "dft", "energy_above_hull_meV_per_atom": 0, "magnetic_order": "none"}, "notes_on_the_results": {"notes": ["A check of the slopes at some points suggests that the interpolation makes the holes about 8% too heavy."]}, "run_times": {"this_property": ["r²SCAN+rVV10 single point with band energies, 6 runs (36 atoms, 36 k-points): from 7 s (bands at 37 k-points) to 22 s (bands at 320 k-points) on 16 vCPUs (AMD EPYC), summing to 88 s.", "r²SCAN+rVV10 single point with band energies (36 atoms, 36 k-points, bands at 1 k-point): 10 s on 4 vCPUs (AMD EPYC).", "BoltzTraP2, band interpolation and Boltzmann transport (36 atoms, 7 bands, 613 irreducible k-points): 12 s on 4 vCPUs (AMD EPYC).", "Together these used 25 vCPU-minutes."]}}